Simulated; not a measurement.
{"formula": "LuMn6Ge6", "space_group": "P6/mmm", "property": "magnetocrystalline anisotropy and orbital moments", "method": {"name": "r²SCAN with spin–orbit coupling, in the projected form, by second variation, summed by tetrahedra, without the spins' canting", "program": "dft", "known_error": "On 20 ferromagnetic metals in our tests, given their measured structures and orders, it had the measured easy direction for 16 and the anisotropy constant within a factor of two for 10, but another order can reverse its sign. r²SCAN has no unique form for spins that can tilt. On 60 random magnets with small cells, in the DFT code but with smearing, older PAW data and coarser k-meshes, the spin–orbit part in its multicollinear form, which we trust less, differed from the projected form's by a median of 21%, and had the other sign for 6."}, "notes": ["The anisotropy is for 0 K, and includes the dipolar energy. We haven't tested the orbital moments against measurements.", "An element's sites are numbered as they come in the structure.", "The remaining notes are on the crystal's structure and ground state.", "r²SCAN can give a metal moments that are too large, or that the real one lacks, and can choose the wrong order."], "caution": "Some of these results are doubtful; see the notes after them.", "values": {"anisotropy_constant_MJ_per_m3": -0.33, "anisotropy_energy_meV_per_magnetic_atom": -0.063, "easy_plane_at_right_angles_to": "c", "direction_is_clear_of_the_k_point_error": true, "orbital_moments_μB": {"spins along c": {"Mn": 0.022}, "spins along a": {"Mn": 0.019}}}, "structure": {"cell": {"a": 5.153, "c": 8.113}, "sites": [["Lu", "1a", 0, 0, 0], ["Mn", "6i", 0.5, 0, 0.2507], ["Ge", "2c", "1/3", "2/3", 0], ["Ge", "2d", "1/3", "2/3", 0.5], ["Ge", "2e", 0, 0, 0.3425]], "relaxed_in": "r²SCAN", "starting_structure": "a measured one from the Crystallography Open Database"}, "ground_state": {"method": "r²SCAN", "program": "dft", "energy_above_hull_meV_per_atom": 2, "magnetic_order": "antiferromagnetic"}, "notes_on_the_results": {"notes": ["In the calculated order, spins are parallel out to 4.04 Å, and opposed in all of the Mn–Mn pairs at 4.07 Å and in none at 4.46 Å. The real crystal's pattern can be another.", "Spin–orbit coupling is added to the collinear state by second variation. In r²SCAN the spin moments within atomic spheres are Mn ±2.43, Ge2 ±0.15, Ge3 ±0.14 μB.", "The spins lie in the plane at right angles to c. Along c they cost 0.063 meV per magnetic atom more, so K = −0.327 MJ/m³, to within about 0.011 from the k-points and how they are summed.", "In meV per magnetic atom, the energy along a less that along c is made of +0.041 from spin–orbit coupling in second variation with smearing, −0.004 from removing the smearing and −0.101 from the dipolar fields between the atoms (without a sample's shape). Half the change in each element's spin–orbit energy is Lu −0.045, Mn +0.142, Ge −0.057. That splits what two elements cause together equally between them, and would add up to the first part if second order were exact.", "Orbital moments are means over a site's atoms, projected on orthogonalised (Löwdin) atomic orbitals, in second variation, and positive where parallel to the atom's spin.", "The elements' parts nearly cancel, so second variation may be far off a self-consistent result.", "The dipolar part is summed over the spin density of the run without spin–orbit coupling. It leaves out each atom's field on itself, taking an atom to be all the points that lie nearest to it. With touching spheres as the atoms, it would be −0.100 meV per magnetic atom, in place of −0.101.", "In its projected form, r²SCAN sees the spin density only along the direction that is being tested, so a tilt of the spins away from that direction has no exchange field. Symmetry lets the spins cant when they lie along some of these directions. The projected form leaves out the energy of that canting, which can exceed the whole anisotropy, and reverse its sign.", "The finest k-mesh has 1,176 points. The directions' energies are summed on it by tetrahedra, which have no smearing but converge more slowly with the k-mesh. The density, the spin and orbital moments and the elements' shares have a Gaussian smearing of 0.1 eV. The PAW data and the cutoff, of 528 eV, are the defaults of the DFT code."]}, "run_times": {"this_property": ["r²SCAN single point (26 atoms, 147 k-points, spin-polarised): 60 s on 8 vCPUs (Intel Xeon).", "NumPy and SciPy, dipolar sum over the spin density: 9 s on 8 vCPUs (Intel Xeon).", "r²SCAN single point with force-theorem magnetic anisotropy, continued from the converged state (26 atoms, 147 k-points, 1,176-point k-mesh for the non-self-consistent bands, spin-polarised): 6.8 min on 8 vCPUs (Intel Xeon).", "Together these used 64 vCPU-minutes."]}}